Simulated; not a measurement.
{"film": "amorphous In–Ga–Zn oxide (In:Ga:Zn = 4:1:1)", "defect": "one H in an oxygen vacancy", "method": "Plane-wave PAW DFT in VASP 6.6.1, with the potentials In_d, Ga_d_GW, Zn, O and H, at 450 eV, in a periodic amorphous cell of about 72 metal atoms, made self-consistent at the one k-point (¼, ¼, ¼). Each run begins with a rough one in PBEsol, which in a charged cell gives a BRMIX warning, as it starts from neutral atoms. Every run is a single point at a structure that r²SCAN relaxed in our DFT code, in a cell that a learned potential had quenched. A defect's structure is a minimum from a search about one site. It needn't be the lowest there, nor its charge the stable one. The cell has one defect for about 100 O, and a uniform background cancels any charge. Its O are matched to the perfect film's by the least movement, which also names any vacant site, and a distance from the defect is from the nearest of that site and its H. r²SCAN and LAK are meta-GGAs, and HSE06 is a screened hybrid. A shift is a core electron's binding energy, as XPS sees it, less its element's mean in the perfect cell. An initial-state shift has no hole, and is that of the depth of r²SCAN's 1s level, for the metals too. A shift with the hole comes from the cost in total energy of taking an electron from one atom's O 1s, In 3d, Ga 2p or Zn 2p shell and out of the cell, while the valence electrons relax, without spin, and the atoms and the other core electrons are held. That cost less the 1s level's depth is set against its mean over eight O, or two atoms of that metal, drawn at random from the perfect cell, and the difference is added to the initial-state shift. A defect's cell is aligned with the perfect one on the levels of the half of the atoms that lie furthest from the defect. The atoms described are any hydroxyl's O, the nearest metal to any H on metal and, where electrons are trapped, the nearby metal or pair of metals whose spheres gain most s electrons in r²SCAN. Beside an H, those must also match the metals that hold the electrons in our DFT code. If that leaves no O or no metal, the most changed one is added, which is that within 4 Å whose 1s level the defect moves most, up or down. In, Ga and Zn count as bonded to O within 2.65, 2.35 and 2.5 Å, and to H within 2.45, 2.2 and 2.25, and H to O within 1.3.", "film's_making": "The film is modelled by 7 cubic, periodic and stoichiometric cells of 174 atoms, with no surface and no hydrogen of their own. A learned potential cooled each from a melt, at 10 K/ps from 1,900 to 700 K, at no pressure. 1 more of this film's cells was dropped for beginning to crystallise. r²SCAN relaxed the cells to zero pressure, though a cube keeps a shear stress of about 1 GPa, and aged them: it put a vacancy (neutral, and +2) or a proton at each O, or a hydride beside each metal atom, relaxed, undid that and relaxed again, and kept any form that was over 0.04 eV lower with no O–O or metal–metal bond. A wider search can still find lower ones. A sputtered or ALD film isn't made so, and its structure may differ.", "known_errors": "An initial-state shift can have the wrong sign beside a defect: in our first 450 or so defects, r²SCAN's hole added 0.4 to 1.0 eV at a hydroxyl, and took 0.3 to 1.0 eV from a metal with trapped electrons, 0.2 ± 0.1 from a hydride's metal and 0.1 ± 0.2 from an O beside a vacancy. Beside a charged defect that was alone, with no free carriers, the shifts would be roughly 0.2 eV higher for each positive charge and lower for each negative one, which can be 100% of them, and that isn't added. The few drawn atoms leave the zero of the shifts with a hole unsure by about 0.04 eV, or 8% of a shift of 0.5 eV. In five defects' cells, a cutoff of 600 eV or four k-points moved r²SCAN's shifts by at most 0.01 eV, or 2% of their mean size. Between gases, such shifts were within about 5% of those of PySCF with all electrons, though each metal had only two or three gases. No larger cell was tried, and no second code has repeated a film.", "lab_check": "Against hydroxyls' measured O 1s shifts in eight crystalline hydroxides and oxyhydroxides, r²SCAN's were 14% (0.16 eV) off on average, mostly too small, which passes our bar of 25%. LAK's and HSE06's were 12% off. In amorphous InGaZnO₄, ZnGa₂O₄ and ZnAl₂O₄, seven separations of O 1s from a metal's line, less the same in that metal's own oxide, were 92% (0.23 eV) off in r²SCAN, which misses that bar, though the sources themselves scatter by 0.1 to 0.3 eV. The shifts of metal–metal bonds in GaSe and InSe had the right sign and were 33% too small, but are too few for a test. No shift at a vacancy or a hydride was checked.", "series": "XPS shifts: single H atoms in oxygen vacancies in amorphous In–Ga–Zn oxide (In:Ga:Zn = 4:1:1)", "cell": {"name": "cell 5, site 165", "atoms_with_no_defect": "In48 Ga12 Zn12 O102", "side_Å": 13.17, "film's_density_g/cm³": 6.37}, "charge": "+1", "hydrogen_is": "H on metal", "metals_about_the_vacant_site_in_the_perfect_film": "In4", "atoms_within_4_Å_of_the_defect_or_described_below,_by_their_numbers_in_this_cell,_xyz_in_Å": "the vacant site: 0.06 0.52 -0.11; H 173: 0.00 0.00 0.00; In 43: 1.08 -0.86 -1.35; In 17: -1.56 0.19 1.36; In 20: -0.48 2.14 -1.59; O 153: -2.20 1.79 -0.18; O 140: 0.07 0.37 -2.78; In 30: 1.20 2.34 1.62; O 138: -0.83 2.05 2.15; O 146: 2.40 2.24 -0.03; O 88: 2.73 -1.29 -0.03; O 76: -0.68 -0.86 2.92; O 124: -0.50 -2.37 -1.98; O 127: 1.84 0.61 2.51; O 85: -0.02 3.71 -0.20; O 116: -3.05 -1.05 0.53; O 141: 2.80 0.40 -2.33; O 102: 1.21 3.00 -2.65; In 25: 3.10 -0.94 2.03; In 24: -1.82 3.65 1.10; In 26: 3.92 0.90 -0.67; O 152: -2.00 2.39 -2.95", "atoms": [{"line": "O 1s of atom 140", "is": "the most changed O within 4 Å", "neighbours_(and_how_many_O_each_metal_has)": "In at 2.14 Å (5 O), In at 2.16 Å (5 O), In at 2.21 Å (5 O), In at 2.23 Å (6 O)", "from_the_defect_Å": 2.68, "in_the_perfect_film": "In at 2.12 Å (6 O), In at 2.16 Å (6 O), In at 2.17 Å (6 O), In at 2.26 Å (5 O)", "moved_from_there_Å": 0.21, "initial-state_shift_in_r²SCAN_eV": 0.45, "of_which_the_change_from_the_perfect_film_eV": 0.35, "shift_with_the_hole_eV": {"r²SCAN": 0.33, "LAK": 0.33, "HSE06": 0.34}}, {"line": "In 3d of atom 43", "is": "the nearest metal to an H on metal", "neighbours": "O at 2.11, 2.14, 2.15, 2.27 and 2.35 Å; H at 1.93 Å; nearest metal In at 3.19 Å", "from_the_defect_Å": 1.93, "in_the_perfect_film": "O at 2.13, 2.15, 2.15, 2.16, 2.27 and 2.35 Å; nearest metal In at 3.17 Å", "moved_from_there_Å": 0.02, "initial-state_shift_in_r²SCAN_eV": 0.39, "of_which_the_change_from_the_perfect_film_eV": 0.31, "shift_with_the_hole_eV": {"r²SCAN": 0.19, "LAK": 0.19, "HSE06": 0.2}}], "other_atoms_within_4_Å": {"columns": "the atom (and its neighbours), its distance from the defect in Å, its initial-state shift in r²SCAN, and the change in that from the perfect film, in eV", "rows": ["In 17 (5 O and 1 H, was 6 O) 2.08 0.30 0.44", "In 20 (5 O) 2.26 0.59 0.36", "O 153 (In4) 2.58 0.31 0.32", "In 30 (5 O, was 6 O) 2.76 -0.06 0.26", "O 138 (In3Zn) 2.87 0.07 0.28", "O 146 (In3) 2.91 -0.08 0.20", "O 88 (In4, was In3) 3.01 0.20 0.11", "O 76 (In3) 3.11 -0.44 0.08", "O 124 (In4) 3.13 0.19 -0.03", "O 127 (In3) 3.16 -0.44 0.11", "O 85 (In4Zn) 3.19 0.33 0.08", "O 116 (In4) 3.28 0.28 0.22", "O 141 (In4) 3.53 -0.11 0.02", "O 102 (In4) 3.73 0.16 0.01", "In 25 (5 O) 3.82 -0.13 0.03", "In 24 (6 O) 3.84 -0.13 0.14", "In 26 (6 O, was 5 O) 3.92 0.14 0.04", "O 152 (In2Ga) 3.98 -0.23 -0.29"]}, "initial-state_shifts_in_r²SCAN_of_the_cell's_101_O": {"mean_change_from_the_perfect_film_of_the_13_within_4_Å_eV": 0.11, "greatest_eV": {"here": 0.83, "at_the_same_sites_in_the_perfect_film": 0.86}, "number_over_+0.8_eV": {"here": 1, "at_the_same_sites_in_the_perfect_film": 1}}, "rough_addition_to_the_shifts_beside_the_defect_if_it_were_alone,_with_no_background_or_free_carriers,_as_a_point_charge_in_the_film's_calculated_static_permittivity_eV": 0.18, "mean_seconds_for_one_hole_on_16_vCPUs,_with_the_last_two_starting_from_r²SCAN's_orbitals": {"the start in PBEsol": 246, "r²SCAN": 406, "LAK": 497, "HSE06": 2382}, "run_times": ["r²SCAN ground state, with core levels and field gradients, in VASP, 2 runs (174 atoms): 583 to 590 s each on 16 vCPUs (AMD EPYC).", "single points with a core hole in r²SCAN, then LAK, then HSE06, in VASP, 2 runs (174 atoms): 2,926 to 4,135 s each on 16 vCPUs (AMD EPYC, Intel Xeon).", "LAK ground state, with core levels and field gradients, in VASP (174 atoms): 620 s on 16 vCPUs (AMD EPYC).", "HSE06 ground state, with core levels and field gradients, in VASP (174 atoms): 2,586 s on 16 vCPUs (Intel Xeon)."]}